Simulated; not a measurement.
{"formula": "Cr2TcAsO6", "space_group": "P1", "property": "a calculation that gave no result", "of": {"calculation": "magnetocrystalline anisotropy", "settings": {"functional": "r2SCAN", "self-consistent": false}}, "method": {"name": "magnetocrystalline anisotropy, for the crystal as relaxed in r²SCAN+U (U = 1 eV on Cr)", "program": "dft"}, "notes": ["The remaining notes are on the crystal's structure and ground state.", "r²SCAN+U can choose the wrong magnetic order, or give one to a crystal that really has none."], "caution": "The crystal's structure or ground state is in some doubt; see the notes after the results.", "structure": {"cell": {"a": 4.994, "b": 5.068, "c": 5.796, "alpha": 65.9, "beta": 88.61, "gamma": 60.92}, "sites": [["Cr", "1a", 0, 0, 0], ["Cr", "1a", 0.466, 0.0612, 0.4247], ["Tc", "1a", 0.6729, 0.6501, 0.026], ["As", "1a", 0.2175, 0.5631, 0.6261], ["O", "1a", 0.045, 0.5602, 0.2054], ["O", "1a", 0.2755, 0.815, 0.7603], ["O", "1a", 0.3882, 0.8662, 0.2134], ["O", "1a", 0.595, 0.1356, 0.7615], ["O", "1a", 0.7364, 0.1953, 0.2115], ["O", "1a", 0.9488, 0.4555, 0.7939]], "relaxed_in": "r²SCAN+U (U = 1 eV on Cr)", "starting_structure": "a calculated one from the Alexandria database"}, "ground_state": {"method": "r²SCAN+U", "program": "dft", "energy_above_hull_meV_per_atom": 270, "magnetic_order": "ferrimagnetic"}, "notes_on_the_results": {"notes": ["The anisotropy is not settled, since the spins' response to spin–orbit coupling comes out unstable. An unstable response may be the method's fault, or the calculated collinear order may be no minimum.", "The remaining notes are on the crystal's structure and ground state.", "The crystal has moments on Tc, which has no U, and in our tests on such compounds the gap in r²SCAN+U was typically a third of HSE06's."]}, "run_times": {"this_calculation": ["r²SCAN single point with force-theorem magnetic anisotropy, stopped by an error, 3 runs (10 atoms, 180 k-points, spin-polarised): 53 s to 2.4 min each on 16 vCPUs, summing to 4.7 min."]}}